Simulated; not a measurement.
{"formula": "LaAu5Ge2", "space_group": "Immm", "property": "optical response and colour of a metal", "method": {"name": "r²SCAN", "program": "dft", "known_error": "In our tests on 21 metals, its reflectance near 633 nm missed the measured one by 4 percentage points in the median, but by 19 to 28 in copper, TiN and AuAl₂, and in an earlier test by 38 in VN."}, "notes": ["The spectrum is that of independent particles, without local fields or spin–orbit coupling. The free electrons' damping isn't calculated, but taken as 0.1 eV. The transitions between bands are smeared by 0.1 eV, and their lifetimes, which would smooth peaks and dips, are left out.", "A reflectance is a flat surface's at normal incidence, and the colour is that of its mirror reflection in daylight. They and ε are means over polarisations. The film is free-standing and has that mean ε, and the sunlight is AM1.5G. The sphere is far smaller than the wavelength, and a value for a range is a mean over photon energy.", "r²SCAN puts the filled d bands of Au too high, so any transitions from them begin too low, in a true metal by some tenths of an eV. r²SCAN misplaces the f levels of La, so the transitions from or to them are unreliable.", "The lowest plasmon is taken as the first energy at which ε₁ rises through zero with an ε₂ under 2, or under 5 if that zero is sharp. The strongest peak of energy loss can lie far higher. Over 8 eV ε₁ often grazes zero, so the plasmon can be many eV wide, and another zero could have counted. Its energy hasn't been tested against measurement."], "values": {"unscreened_plasma_energy_of_free_electrons_eV": 4.56, "least_unscreened_plasma_energy_over_polarisations_eV": 4.37, "polarisation_of_plasmon_and_onset": "along c", "lowest_plasmon_eV": 11.1, "interband_onset_eV": null, "reflectance_percent": {"450 nm": 51, "550 nm": 51, "633 nm": 56, "650 nm": 56}, "permittivity_at_633_nm": {"ε1": -2.6, "ε2": 20}, "interband_ε2": {"0.5 eV": 48, "0.75 eV": 38, "1 eV": 29, "1.25 eV": 23, "1.5 eV": 21, "2 eV": 19, "3 eV": 13, "5 eV": 7.1}, "plasmonic_quality_−ε1/ε2_at_633_nm": 0.13, "colour_CIELAB": {"L*": 77, "a*": 4, "b*": 1, "C*": 4}, "sunlight_absorbed_by_an_opaque_piece_percent": 42, "daylight_through_a_10_nm_film_percent": 27, "width_of_hyperbolic_range_eV": 0.0, "absorption_of_a_small_sphere_in_water_um2_per_um3": {"400 to 700 nm": 17, "700 to 1350 nm": 5.9}, "mean_interband_ε2_from_800_to_2500_nm": 30}, "structure": {"cell": {"a": 4.378, "b": 7.249, "c": 10.224}, "sites": [["La", "2a", 0, 0, 0], ["Au", "2d", 0.5, 0, 0.5], ["Au", "8l", 0, 0.1965, 0.3605], ["Ge", "4j", 0.5, 0, 0.251]], "relaxed_in": "r²SCAN", "starting_structure": "a calculated one from the Alexandria database"}, "ground_state": {"method": "r²SCAN", "program": "dft", "energy_above_hull_meV_per_atom": 48, "magnetic_order": "none"}, "notes_on_the_results": {"notes": ["The free electrons' plasma energy is 4.56 eV (4.4 along a, 4.4 along b and 4.9 along c). The plasmon is given for light polarised along c, where the crystal conducts best. That polarisation's ε₁ first rises through zero at 1.10 eV, but with an ε₂ of 22 that is too damped to count as a plasmon. The lowest zero that is sharp, or has little loss, is the plasmon at 11.10 eV.", "For light polarised along c, the ε₂ of the transitions between bands is already over 1 at 0.3 eV, the lowest energy that is looked at, so no onset is given. A clear window, in which it stays under 1 just above the plasmon, is looked for only where the plasmon lies under 5 eV.", "At 633 nm, by axis, ε is 0.63 + 20i along a, −4.8 + 17i along b and −3.7 + 22i along c. Depending on the polarisation, it reflects 54% along a, 57% along b and 59% along c, a contrast of 5 points.", "The absorption of a small sphere of it in water has no strong, clear peak between 0.5 and 5 eV, but rises to 73 μm² per μm³ by 5 eV. The sphere's plasmon needs ε₁ near −3.5 and a small ε₂.", "From 3.20 eV to 4.85 eV, ε₁ is negative for one polarisation and positive for another, and that is the widest of several such stretches. But to count as hyperbolic it has to be larger in size than ε₂ in both, and no such range is 0.05 eV wide. Within that stretch it comes nearest at 4.28 eV, where ε is −2.5 + 9.1i along a, 1.4 + 8.6i along b and −2.0 + 8.7i along c."]}, "run_times": {"this_property": ["r²SCAN single point with independent-particle optics (8 atoms, 360 k-points, 128 bands, k·p interpolation between the k-points): 1.8 min on 4 vCPUs (AMD EPYC)."]}}